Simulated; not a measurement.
{"formula": "HgTiO3", "space_group": "R-3c", "property": "Seebeck coefficient against doping and temperature", "of": {"carriers": "electrons"}, "method": {"name": "Boltzmann equation at a constant relaxation time, on r²SCAN's bands with spin–orbit coupling", "program": "The DFT code and BoltzTraP2 26.3.1", "known_error": "In our only tests with gaps over 1 eV in r²SCAN, on three oxides and TiCoSb, whose gaps reach 2.2 eV, it fell short of all 14 measured coefficients, typically by a third."}, "notes": ["BoltzTraP2 interpolated the bands from 70 k-points that symmetry leaves distinct, and misses further points near the edges by about 1 meV.", "Each mass is that of one parabolic band with as many electrons and the same conductivity or Seebeck coefficient.", "The values without an axis are for grains of all orientations side by side.", "While one sign of carrier conducts, the coefficient depends on how the relaxation time changes with energy, and not on its length. The second set of values has scattering in proportion to the density of states, which in doped crystals missed measurements by more, nearly always falling short, and sometimes had the wrong sign.", "Doping only moves the Fermi level in the static crystal's bands, which is crude at 10²¹ per cm³. Phonon drag and polarons are left out, and whether the crystal can be so doped or so heated isn't calculated.", "The remaining notes are on the crystal's structure and ground state.", "The measured crystal that matches it was made under high pressure, and may be only metastable at normal pressure.", "A real form can lie above another if it is made at high pressure or temperature. DFT can also misrank two forms, as r²SCAN puts rutile above anatase, and hcp Co above bcc.", "The gap in r²SCAN is typically 20 to 30% too narrow, by our tests."], "caution": "Some of these results are doubtful; see the notes after them.", "values": {"net_doping_per_cm3": [1e+18, 1e+19, 1e+20, 1e+21], "seebeck_coefficient_microvolt_per_K": {"300 K": [-406, -216, -72, -51], "600 K": [-502, -306, -135, -96], "900 K": [-580, -384, -208, -140]}, "seebeck_coefficient_with_scattering_by_density_of_states_microvolt_per_K": {"300 K": [-350, -165, -36, 56], "600 K": [-439, -245, -74, 46], "900 K": [-496, -300, -116, 21]}, "seebeck_coefficient_by_axis_microvolt_per_K": {"a": {"300 K": [-406, -216, -71, -38], "600 K": [-500, -304, -130, -78], "900 K": [-571, -374, -195, -120]}, "c": {"300 K": [-403, -214, -76, -87], "600 K": [-513, -319, -160, -147], "900 K": [-630, -435, -270, -195]}}, "conductivity_over_relaxation_time_1e18_per_ohm_m_s": {"300 K": [0.059, 0.58, 5.1, 23], "600 K": [0.052, 0.52, 4.6, 23], "900 K": [0.043, 0.42, 3.8, 23]}, "conductivity_over_relaxation_time_by_axis_1e18_per_ohm_m_s": {"a": {"300 K": [0.077, 0.76, 6.7, 25], "600 K": [0.068, 0.67, 5.9, 26], "900 K": [0.055, 0.54, 4.8, 25]}, "c": {"300 K": [0.023, 0.23, 2.0, 18], "600 K": [0.021, 0.21, 1.9, 18], "900 K": [0.019, 0.19, 1.9, 18]}}, "undoped_seebeck_coefficient_microvolt_per_K": {"900 K": -645}, "undoped_seebeck_coefficient_with_scattering_by_density_of_states_microvolt_per_K": {"900 K": -967}, "undoped_seebeck_coefficient_by_axis_microvolt_per_K": {"a": {"900 K": -702}, "c": {"900 K": -378}}, "undoped_conductivity_over_relaxation_time_1e18_per_ohm_m_s": {"900 K": 0.00014}, "undoped_conductivity_over_relaxation_time_by_axis_1e18_per_ohm_m_s": {"a": {"900 K": 0.00018}, "c": {"900 K": 7.5e-05}}, "undoped_carriers_of_each_sign_per_cm3": {"900 K": 2700000000000000.0}, "fermi_level_above_the_conduction_band_bottom_eV": {"300 K": [-0.06, 0.01, 0.14, 0.42], "600 K": [-0.17, -0.05, 0.11, 0.38], "900 K": [-0.32, -0.14, 0.06, 0.34]}, "conductivity_mass_in_electron_masses": {"300 K": [0.47, 0.48, 0.55, 1.2], "600 K": [0.54, 0.54, 0.61, 1.2], "900 K": [0.66, 0.67, 0.74, 1.2]}, "seebeck_mass_in_electron_masses": {"300 K": [0.51, 0.51, 0.53, 1.7], "600 K": [0.53, 0.54, 0.57, 1.7], "900 K": [0.65, 0.66, 0.74, 1.9]}, "highest_power_factor_over_relaxation_time_1e10_W_per_m_K2_s": {"300 K": 5.9, "600 K": 22, "900 K": 45}, "doping_at_that_power_factor_per_cm3": {"300 K": 1e+21, "600 K": 1e+21, "900 K": 1e+21}, "seebeck_coefficient_at_that_power_factor_microvolt_per_K": {"300 K": -51, "600 K": -96, "900 K": -140}, "with_a_coefficient_of_at_least_100_microvolt_per_K": {"highest_power_factor_over_relaxation_time_1e10_W_per_m_K2_s": {"300 K": 3.2, "600 K": 8.3}, "doping_at_that_power_factor_per_cm3": {"300 K": 3e+19, "600 K": 9e+19}, "seebeck_coefficient_at_that_power_factor_microvolt_per_K": {"300 K": -134, "600 K": -142}}, "gap_of_these_bands_eV": 1.75}, "structure": {"cell": {"a": 5.385, "c": 13.64}, "sites": [["Hg", "6a", 0, 0, 0.25], ["Ti", "6b", 0, 0, 0], ["O", "18e", 0.4166, 0, 0.25]], "relaxed_in": "r²SCAN", "starting_structure": "a measured one from the Crystallography Open Database"}, "ground_state": {"method": "r²SCAN", "program": "dft", "energy_above_hull_meV_per_atom": 73, "magnetic_order": "none"}, "notes_on_the_results": {"notes": ["The bands have a gap of 1.75 eV, against a gap of 1.83 eV without spin–orbit coupling.", "Within 0.3 eV of their bottom, the conduction bands have minima at Γ (one valley).", "The undoped values hang on the gap, and the coefficient above all on the assumption that electrons and holes have the same relaxation time. At 900 K they hold only for a perfect crystal, since a real one's defects can outnumber so few carriers. At 900 K the coefficient can be tens of μV/K off, since the sums count no state over 18 kT from the Fermi level. At 300 and 600 K the gap is too wide for the sums to give them.", "The highest power factor is sought among the dopings of 10¹⁷ to 10²¹ per cm³ that give the coefficient the carriers' own sign, and leave the Fermi level within 0.5 eV of the gap. At 300, 600 and 900 K it is still rising at one of those limits. At 300 and 600 K its coefficient is under 100 μV/K in size, so the carriers' own conduction of heat would leave a poor thermoelectric.", "The remaining notes are on the crystal's structure and ground state.", "Another structure of this formula, one built by analogy with a form of CdTiO₃, in space group R-3, lies 19 meV per atom below the crystal."]}, "run_times": {"this_property": ["r²SCAN+SOC single point with band energies, 2 runs (10 atoms, 108 k-points): 9 s (bands at 44 k-points) and 11 s (bands at 37 k-points) on 16 vCPUs (Intel Xeon).", "r²SCAN+SOC single point with band energies (10 atoms, 108 k-points, bands at 13 k-points): 19 s on 4 vCPUs (Intel Xeon).", "BoltzTraP2, band interpolation and Boltzmann transport (10 atoms, 10 bands, 70 irreducible k-points): 9 s on 4 vCPUs (Intel Xeon).", "BoltzTraP2, band interpolation and search for valleys (10 atoms, 10 bands, 70 irreducible k-points): 3 s on 4 vCPUs (Intel Xeon).", "Together these used 7.4 vCPU-minutes."]}}